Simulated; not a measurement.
{"formula": "Ba2NiUO6", "space_group": "Fm-3m", "property": "band gap", "method": {"name": "HSE06, without phonons or spin–orbit coupling, but for the values that name the coupling", "program": "dft", "known_error": "In our tests on 44 magnetic insulators of 3d metals, HSE06 missed the measured gap, mostly an edge of absorption, by 0.7 eV on average, and was usually too wide."}, "notes": ["Excitations within a partly filled d shell can absorb light far below this gap.", "That is with the moments along c, and is only an estimate, since a magnet's band edges may be other states in the two methods.", "The remaining notes are on the crystal's structure and ground state.", "r²SCAN+U can choose the wrong magnetic order, or give one to a crystal that really has none."], "caution": "The crystal's structure or ground state is in some doubt; see the notes after the results.", "structure": {"cell": {"a": 8.353}, "sites": [["Ba", "8c", 0.25, 0.25, 0.25], ["Ni", "4a", 0, 0, 0], ["U", "4b", 0.5, 0.5, 0.5], ["O", "24e", 0.2508, 0, 0]], "relaxed_in": "r²SCAN+U (U = 2.4 eV on Ni and 1 eV on uranium)", "starting_structure": "a calculated one from the Materials Project"}, "values": {"band_gap_eV": 3.24, "gap_type": "direct", "valence_top_at": "L", "conduction_bottom_at": "L", "least_direct_gap_eV": 3.24, "band_gap_with_spin_orbit_eV": 3.0, "sizes_of_the_largest_moments_within_atomic_spheres_μB": {"Ni": 1.71, "U": 0.1}}, "ground_state": {"method": "r²SCAN+U", "program": "dft", "energy_above_hull_meV_per_atom": 0, "band_gap_eV": 1.92, "band_gap_with_spin_orbit_eV": 1.68, "magnetic_order": "ferromagnetic", "kind_of_order_is_decided_in_this_method": false}, "notes_on_the_results": {"notes": ["Both edges belong to the majority spin.", "The gap with spin–orbit coupling is HSE06's, less the 0.24 eV that the coupling takes from the gap in r²SCAN+U on this structure.", "The remaining notes are on the crystal's structure and ground state.", "The magnetic order is undecided, since the lowest states are too close to rank with confidence."]}, "run_times": {"this_property": ["HSE06 single point with band energies (10 atoms, 4×4×4 k-mesh, bands at 1 k-point, spin-polarised): 34 s on 16 vCPUs (AMD EPYC)."]}}